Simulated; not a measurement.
{"formula": "LaZn3", "space_group": "R-3m", "property": "plasma frequency and Fermi velocity", "method": {"name": "r²SCAN", "program": "The DFT code and BoltzTraP2 26.3.1", "known_error": "In our tests on 28 metals, its plasma frequencies missed the measured ones by 13% in the median and were mostly too high, most of all in the magnets Fe and FeSn, at 1.7 and 2.6 times the measured."}, "notes": ["BoltzTraP2 interpolated the bands from 266 irreducible k-points. The sums over the Fermi surface are at 300 K, without spin–orbit coupling. The plasma frequency is Drude's, unscreened. All electrons are taken to have one mean free path λ, which isn't calculated. Correlations that make electrons heavier are left out."], "caution": "The crystal's structure or ground state is in some doubt; see the notes after the results.", "values": {"plasma_frequency_eV": 4.2, "rms_fermi_velocity_1e5_m_per_s": 4.94, "resistivity_times_mean_free_path_1e-16_ohm_m2": 14.4, "lowest_plasma_frequency_eV": 3.97, "highest_plasma_frequency_eV": 4.62, "resistivity_times_mean_free_path_along_best_axis_1e-16_ohm_m2": 12.5, "resistivity_times_mean_free_path_along_worst_axis_1e-16_ohm_m2": 15.7}, "structure": {"cell": {"a": 5.519, "c": 26.508}, "sites": [["La", "3a", 0, 0, 0], ["La", "6c", 0, 0, 0.1455], ["Zn", "3b", 0, 0, 0.5], ["Zn", "6c", 0, 0, 0.3351], ["Zn", "18h", 0.1654, 0.8346, 0.2537]], "relaxed_in": "r²SCAN", "starting_structure": "a calculated one from the Alexandria database"}, "ground_state": {"method": "r²SCAN", "program": "dft", "energy_above_hull_meV_per_atom": 51, "magnetic_order": "none"}, "notes_on_the_results": {"notes": ["The plasma frequency is 3.97 eV in the ab plane and 4.62 along c, with a root mean square of 4.20. On their own k-mesh, these sums have 0.54 states per eV and atom at the Fermi level.", "The resistivity times λ is 15.7 × 10⁻¹⁶ Ω m² in the ab plane and 12.5 along c, with a harmonic mean of 14.4.", "The remaining notes are on the crystal's structure and ground state.", "Another structure of this formula, one built by analogy with a form of PrZn₃, in space group Cmcm, lies 30 meV per atom below the crystal."]}, "run_times": {"this_property": ["r²SCAN single point with band energies (12 atoms, 196 k-points, bands at 42 k-points): 30 s on 4 vCPUs (Intel Xeon).", "r²SCAN single point with band energies, 4 runs (12 atoms, 196 k-points): from 14 s (bands at 98 k-points) to 50 s (bands at 320 k-points) on 16 vCPUs (Intel Xeon), summing to 2.0 min.", "BoltzTraP2, band interpolation and Boltzmann transport, 3 runs (12 atoms, 7 bands): from 4 s (42 irreducible k-points) to 4 s (266 irreducible k-points) on 4 vCPUs (Intel Xeon), summing to 12 s.", "Together these used 34 vCPU-minutes."]}}